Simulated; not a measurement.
{"formula": "UCu2Ge2", "space_group": "I4/mmm", "property": "electric field gradients and quadrupole couplings", "method": {"name": "r²SCAN", "program": "dft", "known_error": "In our tests on 74 crystals, none a known magnet or with a U, 83 quadrupole couplings lay typically 10% from the measured ones, but small ones can be far off, and in four salts with nearly degenerate d orbitals Fe's Mössbauer splittings were mostly 1.6 to 3 times too large."}, "notes": ["The gradients are for atoms at rest. Vzz is the tensor's principal value of largest size. A coupling is the size of eQVzz/h, for the isotope's tabulated quadrupole moment Q (Stone, IAEA, INDC(NDS)-0833, 2021).", "Spin–orbit coupling is left out, which can move the gradients at and beside U. In our tests it moved some heavy elements' by next to nothing, and Bi's in Bi₂Se₃ by over half.", "The remaining notes are on the crystal's structure and ground state.", "A partly filled 5f shell has several states in r²SCAN, and a calculation can end in one that is up to 0.1 eV per atom above the lowest, with another gap and another ranking of the magnetic orders. In our tests, r²SCAN's volumes for metals with moments on uranium ran from 4% too small to 7% too large.", "DFT can miss strong correlation in the 5f bands of uranium, so the real states at the Fermi level may be quite different.", "r²SCAN can give a metal moments that are too large, or that the real one lacks, and can choose the wrong order."], "caution": "Some of these results are doubtful; see the notes after them.", "values": {"sites": {"U": {"Vzz_1e21_V_per_m2": null}, "Cu": {"Vzz_1e21_V_per_m2": -1.37, "asymmetry": 0.44, "Vzz_axis": "along c", "isotope": "63Cu", "quadrupole_coupling_size_MHz": 7.28, "highest_NQR_line_MHz": 3.76}, "Ge": {"Vzz_1e21_V_per_m2": 8.8, "asymmetry": 0.1, "isotope": "73Ge", "quadrupole_coupling_size_MHz": 41.7, "highest_NQR_line_MHz": 6.94}}}, "structure": {"cell": {"a": 4.085, "c": 10.253}, "sites": [["U", "2a", 0, 0, 0], ["Cu", "4d", 0, 0.5, 0.25], ["Ge", "4e", 0, 0, 0.3785]], "relaxed_in": "r²SCAN", "starting_structure": "a calculated one from the Materials Project"}, "ground_state": {"method": "r²SCAN", "program": "dft", "energy_above_hull_meV_per_atom": 0, "magnetic_order": "antiferromagnetic"}, "notes_on_the_results": {"notes": ["In 10²¹ V/m², Vzz comes out as +10.1 (asymmetry 0.07) at U. That isn't given as a value, since the f shell may be partly filled, and this calculation can't be relied on for which of its orbitals are filled.", "By Löwdin's projections, Cu's d orbitals hold 9.70 electrons, and dxy + dx²−y² − (dxz + dyz)/2 − dz² is +0.03, with z along the axis of Vzz. These counts move charge from anions to cations, so they compare only between sites with like neighbours, and to about 0.03 electron. A positive imbalance makes Vzz more positive, but uneven p orbitals, which aren't counted, often outweigh it.", "At Ge, a coarser mesh of k-points may change the gradient by up to a quarter, or by 0.04 × 10²¹ V/m² where it is small.", "The gradients are those of the magnetic state, whose order, uneven filling of the orbitals or slight distortion can give a site a gradient or an asymmetry that the structure's symmetry forbids. Where it makes a site's atoms differ, the largest is given. Vzz runs from −1.37 to −1.32 at Cu. An NQR line leaves out the hyperfine field of that order, which would split it.", "The remaining notes are on the crystal's structure and ground state.", "The ground state's moments on uranium are the spins alone, without the orbital moments that spin–orbit coupling brings. The real moments on uranium, and their order, may be quite different, and in many such metals they vanish.", "In its magnetic order, a distortion strains the crystal by up to 1.2% and shifts atoms by up to 0.01 Å, which is averaged out in the structure that is given."]}, "run_times": {"this_property": ["r²SCAN single point with electric field gradients, 2 runs (20 atoms, spin-polarised): 3.0 min (576 k-points) and 6.0 min (288 k-points) on 16 vCPUs (AMD EPYC).", "r²SCAN single point (20 atoms, 288 k-points, spin-polarised): 7.3 min on 16 vCPUs (AMD EPYC).", "Together these used 4.3 vCPU-hours."]}}